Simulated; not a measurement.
{"material": "amorphous Ti₇₄Nb₂₀Bi₆ oxide", "nominal_atomic_percent": {"Bi": 1.95, "Nb": 6.51, "O": 67.43, "Ti": 24.1}, "how_its_cells_were_made": "The learned potential PET-MAD-S 1.6 cooled 6 melts of about 99 atoms (starting temperature 2900 to 3200 K) at 64 to 71 K/ps, with its pressure corrected to DFT's, to 45% of their starting temperature, and then to 300 K in a few ps. VASP, in r²SCAN+rVV10 without spin, then relaxed each glass's atoms and volume at 0 K. Springs kept the hot anions from pairing. So fast a quench leaves more disorder than a real glass has, and the composition may really crystallise or unmix.", "cell": "Number 4 of 6. One cell's values scatter about the glass's.", "atoms_in_the_cell": {"Bi": 3, "Nb": 7, "O": 68, "Ti": 23}, "structure": {"method": "A learned potential's quench, last relaxed in r²SCAN+rVV10 by our DFT code.", "cubic_cell_side_angstrom": 10.943, "positions_angstrom": {"Bi": [[6.72, 0.34, 7.06], [4.39, 7.56, 8.83], [1.48, 3.58, 5.38]], "Nb": [[2.44, 9.61, 0.58], [0.37, 6.54, 6.5], [2.91, 8.82, 5.34], [5.49, 10.8, 10.36], [5.4, 5.19, 1.28], [6.87, 4.61, 4.68], [7.73, 2.73, 9.53]], "O": [[8.18, 2.69, 0.41], [4.48, 9.46, 0.72], [7.01, 5.53, 0.38], [1.93, 5.07, 1.23], [0.46, 9.48, 1.11], [5.97, 9.23, 8.87], [2.17, 2.5, 2.86], [1.12, 4.76, 3.55], [8.96, 8.39, 0.75], [6.16, 4.58, 2.83], [10.29, 0.44, 6.34], [1.82, 1.35, 8.16], [7.93, 7.32, 9.54], [0.53, 7.11, 2.89], [10.39, 1.21, 9.38], [3.09, 3.43, 9.11], [9.24, 6.51, 2.14], [8.52, 4.74, 3.84], [8.38, 9.93, 7.73], [0.69, 9.78, 8.09], [3.63, 3.93, 5.16], [10.79, 4.49, 7.29], [6.88, 0.91, 9.49], [2.9, 6.79, 4.36], [4.35, 8.95, 3.98], [7.07, 9.77, 0.07], [6.12, 3.59, 9.4], [2.36, 2.61, 0.38], [9.11, 9.22, 3.13], [0.59, 3.71, 9.98], [2.73, 0.18, 1.88], [9.73, 2.89, 5.46], [7.84, 0.44, 5.19], [10.23, 3.76, 2.16], [4.6, 5.23, 7.49], [4.17, 5.79, 10.47], [0.08, 1.77, 0.91], [4.8, 1.95, 3.23], [6.33, 2.87, 4.98], [8.11, 2.11, 7.63], [1.98, 5.47, 6.38], [4.45, 3.65, 1.03], [10.92, 1.0, 3.6], [1.81, 9.84, 4.15], [9.61, 9.85, 9.82], [2.64, 1.34, 5.04], [10.22, 6.15, 5.07], [6.49, 8.12, 2.14], [4.06, 0.1, 9.24], [1.56, 0.1, 10.39], [5.35, 0.49, 5.15], [3.14, 10.03, 6.76], [4.76, 2.24, 7.07], [8.32, 1.88, 3.26], [10.01, 5.84, 10.66], [10.45, 6.85, 8.09], [1.23, 8.11, 6.0], [1.67, 5.89, 9.35], [2.74, 8.85, 9.72], [7.79, 4.79, 6.43], [5.03, 1.16, 0.64], [5.6, 5.96, 5.03], [9.08, 0.22, 1.23], [8.95, 4.06, 8.96], [6.59, 10.78, 2.6], [4.31, 6.48, 2.2], [2.6, 8.13, 1.76], [3.87, 7.54, 6.65]], "Ti": [[10.14, 10.74, 8.06], [8.51, 6.59, 0.26], [1.27, 2.02, 9.79], [2.34, 10.56, 8.38], [9.56, 1.19, 4.88], [3.8, 2.0, 1.67], [9.07, 3.71, 7.01], [1.76, 0.59, 3.55], [10.81, 5.25, 9.14], [4.34, 2.05, 5.21], [2.18, 6.38, 2.74], [3.94, 5.8, 5.81], [7.69, 9.53, 1.88], [10.2, 8.27, 2.12], [2.63, 4.79, 10.38], [9.29, 2.09, 1.72], [4.65, 3.59, 8.25], [7.87, 9.07, 9.4], [1.1, 3.39, 1.7], [10.11, 5.4, 3.31], [10.49, 10.91, 0.08], [6.6, 1.13, 3.84], [4.7, 8.35, 2.33]]}}, "density": {"method": "The volume that VASP's r²SCAN+rVV10 gave after the learned potential's quench.", "known_error": "It was 4% from the measured density (root mean square) in 45 oxide glasses and dense films.", "g_per_cm3": 4.39}, "thermal_conductivity": {"method": "Calculated by the harmonic theory of Allen and Feldman, in r²SCAN+rVV10 without spin, by our plane-wave PAW DFT code. That relaxed the cell's atoms again at its volume, to 0.003 eV/Å, and found its force constants by perturbation theory, at 500 eV and Γ. They were interpolated to 4×4×4 wavevectors, with the long-ranged forces of the Born charges. A mode's diffusivity sums its couplings to the others by the heat flux, and we gave that sum's delta function a Gaussian's standard deviation of 1.1 meV, which is four spacings of the lower half of the modes. The modes have Bose–Einstein statistics, and the structure is frozen at every temperature. Anharmonicity, the long free paths of sound waves, any electrons' heat and a film's interfaces are left out.", "known_error": "It usually reads low, and it failed its check on films. For about 55 bulk oxide glasses at room temperature, it gave a median 0.8 of the measured value, and 0.65 to 1.1 for eight in ten. About a quarter of those were measured as diffusivities, which we multiplied by our own heat capacities. For 19 oxide and nitride films the median was 0.8 too, but that range was 0.5 to 1.6, and it predicted the changes between one laboratory's films no better than assuming none. In–Zn and In–Ga–Zn oxides read 0.45 to 0.75, and no oxide of Hf or Zr could be checked. Other temperatures are nearly unchecked, and the cold values can be much lower still, as Si₃N₄'s was at 100 K.", "at_300_k_w_per_m_k": 0.927, "along_x_y_and_z_at_300_k_w_per_m_k": [1.04, 0.817, 0.928], "by_temperature_w_per_m_k": {"100 K": 0.428, "150 K": 0.616, "200 K": 0.754, "250 K": 0.854, "300 K": 0.927, "400 K": 1.02, "500 K": 1.07, "600 K": 1.11}}, "dielectric_response": {"method": "Perturbation theory in r²SCAN+rVV10 by our DFT code, on a shifted 2×2×2 mesh, with the ions' part from the harmonic modes at Γ. One soft mode can dominate that part in a cell.", "known_error": "These weren't themselves checked against measurements. In 356 oxide cells both constants were a median 2% above those of a method in VASP, whose static constant erred by about 25% against measured oxides. That one was 1.6 to 1.8 times too high for five of nine films with much La or Zr, and only 0.4 to 0.6 of the four highest measured constants, those of Nb₂O₅, SrTa₂O₆, LaLuO₃ and a bismuth borate.", "electronic_dielectric_constant": 5.16, "static_dielectric_constant": 30.3, "mean_born_charges_e": {"Bi": 4.46, "Nb": 6.61, "O": -2.66, "Ti": 5.28}}, "run_times": ["r²SCAN+rVV10 relaxation, perturbation theory with a field and Allen–Feldman sums in our DFT code (101 atoms): 616 s on 16 vCPUs (AMD EPYC)."]}